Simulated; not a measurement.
{"property": "XPS core-level shifts at a defect", "host": "zinc-blende InP", "formula": "InP", "space_group": "F-43m", "defect": "Be on a site of In next to Mg on a site of In", "symbol": "Be_In–Mg_In(0)", "charge": 0, "series": ["Core-level shifts of Mg in zinc-blende InP", "Core-level shifts of Be in zinc-blende InP", "Core-level shifts of the host's atoms around a guest on a site of In next to Mg on a site of In in zinc-blende InP"], "method": "Every value is calculated by DFT, and not measured, in the plane-wave PAW program VASP 6.6.1. The cell has 216 sites, on a lattice from r²SCAN in our DFT code, with one mean-value k-point, a cutoff of 320 eV and the PAW files Be_GW, In, Mg_GW and P_GW. The start is the lowest state of this charge in an earlier search of many sites, shapes and spins, in r²SCAN and HSE06. Its relaxation is in the meta-GGA r²SCAN, as a closed shell. That state's bonds, charges and core levels are used to choose at most three atoms, within 5.5 Å of the defect. On that structure, r²SCAN, the screened hybrid HSE06 and the GGA PBEsol give each one's binding energy as the difference of two total energies (ΔSCF), without and with a whole core hole. Its electron leaves the cell, the valence electrons relax, and the atoms and the other core electrons are held. The hole has no spin, and there is no spin–orbit coupling. Such an energy holds a constant of the PAW file, so only its shift is given, from a reference in the same supercell. Our own code aligns each cell with the perfect one by its far atoms' core levels, and takes out the potential of a charged defect's images, as Kumagai and Oba's point charges (Phys. Rev. B 89, 195205) in the crystal's calculated static permittivity. Bader charges are from critic2, with the smooth valence density summed in the whole density's basins, so they can differ from all-electron ones. The warm-ups start from neutral atoms' density, which in a charged cell draws a harmless warning from VASP's mixer (BRMIX).", "definitions": "A positive shift is to a higher binding energy. It's that between two peaks of one sample, with one Fermi level, in the limit of few defects. A defect that moves the Fermi level also moves all the peaks together, which isn't counted. A charged defect's own potential is counted, with no screening by free carriers or by a nearby defect of the other sign. The initial-state part is from the Kohn–Sham core level in the ground state, and the screening part is the rest, which is negative where the electrons screen the hole better than at the reference. The final state is the one that an SCF with a closed shell reached, and there are no satellites, widths or intensities. Few atoms lie beside a dilute defect, so a shift doesn't show that its peak could be seen. A small v is a vacancy.", "lab_check": "This method missed its lab check, whose mark was a mean miss of 25%. On 36 shifts of a host's atom with one or two known bonds changed, r²SCAN's mean miss was 0.63 eV, or 56% of the measured shifts' mean size (59% in HSE06 and 52% in PBEsol). Of the 34 that were measured at 0.3 eV or more, it gave 33 the right sign and 1 almost no shift, but it gave the smaller shift of Si–H in silicon the wrong sign. All are lines of O, C, Si, Ge or As, so no metal's line was checked, and none was measured at a lone defect in a bulk crystal. They are of the same bond at a surface, at an interface or in a film, where its strain, screening and charge differ. Our shift was too large in 13 of the 14 where our defect was charged (mostly O–H), and too small in 15 of the 22 where it was neutral. On 6 shifts between two forms of a guest, mostly in heavily doped or implanted samples, r²SCAN's mean miss was 2.55 eV (89%), with every sign right. Most of that miss is from two shifts in SiO₂ between forms of opposite charge, which it made about 2.5 times too large.", "known_error": "In our tests in r²SCAN, a cell about twice as large moved 35 shifts at 16 charged defects by a mean 0.02 eV (1.5% of their mean size) and at most 0.08, and 12 shifts at 6 neutral ones by a mean 0.04 eV (6%) and at most 0.15, at a deep defect in silicon. A cutoff of 600 eV with harder PAW files for the light elements moved 20 shifts by a mean 0.01 eV (0.7%). Like atoms' core levels in the perfect cells differ by up to 0.04 eV, and mostly by under 0.01, so a shift of under 0.1 eV means little. Searching 61 defects again, with three times the random moves, found a lower state at 7 of their 183 stable charges (4%).", "notes": ["With one k-point, atoms that should be alike beside a deep defect in silicon can differ in their places and shifts, and the most shifted of them is the one given. This host's narrow gap probably gives it the same error.", "In our test on one pair of gas molecules, the frozen core of this PAW file for Mg made the Mg 2p shift 13% larger than all-electron ΔSCF's in PySCF.", "For Be 1s, r²SCAN's initial-state shifts are rough, and so are its screening parts. The whole shifts aren't affected.", "In our tests on a few gas molecules, the frozen core of this PAW file for P made P 2p shifts about 8% larger than all-electron ΔSCF's in PySCF."], "lines": [{"line": "Mg 2p", "atom": "Mg1", "which": "the defect's own Mg", "neighbours_in_r²SCAN": "3 P at 2.45 to 2.48 Å", "Bader_charge_in_r²SCAN_e": 1.53, "against": "the line of Mg_In(-1) in the same crystal", "shift_eV": {"r²SCAN": 0.98, "HSE06": 1.02, "PBEsol": 0.92}, "agreement_between_methods": "The three methods agree on the sign. They span 0.10 eV, or 10% of their mean size.", "parts_in_r²SCAN_eV": {"initial_state": 0.96, "screening": 0.02}, "alignment_and_images_included_in_r²SCAN_eV": 0.13, "reference_sites_in_r²SCAN": [{"neighbours": "4 P at 2.51 Å", "Bader_charge_e": 1.55}]}, {"line": "Be 1s", "atom": "Be2", "which": "the defect's own Be", "neighbours_in_r²SCAN": "4 P at 2.16 to 2.21 Å", "Bader_charge_in_r²SCAN_e": 1.56, "against": "the line of Be_In(-1) in the same crystal", "shift_eV": {"r²SCAN": 0.08, "HSE06": 0.09, "PBEsol": 0.04}, "agreement_between_methods": "The three methods agree that it's within 0.1 eV of zero. They span 0.05 eV.", "alignment_and_images_included_in_r²SCAN_eV": 0.15, "reference_sites_in_r²SCAN": [{"neighbours": "4 P at 2.24 Å", "Bader_charge_e": 1.57}]}, {"line": "P 2p", "atom": "P5", "which": "the P whose bonds the defect changes most, or one of several such, which is on or near a site of its own, 2.2 Å from the nearest part of the defect", "neighbours_in_r²SCAN": "1 Be at 2.21 Å, 1 P at 2.26 Å and 2 In at 2.62 Å", "Bader_charge_in_r²SCAN_e": -0.8, "against": "the line of P in the perfect crystal", "shift_eV": {"r²SCAN": 0.46, "HSE06": 0.43, "PBEsol": 0.39}, "agreement_between_methods": "The three methods agree on the sign. They span 0.07 eV, or 16% of their mean size.", "parts_in_r²SCAN_eV": {"initial_state": 0.39}, "alignment_and_images_included_in_r²SCAN_eV": -0.07, "reference_sites_in_r²SCAN": [{"neighbours": "4 In at 2.56 Å", "Bader_charge_e": -0.82}]}], "structure_in_r²SCAN": {"shape": "One Mg lies on a 4-fold site of In, with 3 P at 2.45 to 2.48 Å. One Be lies 0.34 Å from a 4-fold site of In, with 4 P at 2.16 to 2.21 Å. Those two atoms are 4.29 Å apart. Of the host's other atoms, these have drawn together: P–P from 4.18 to 2.26 Å. Of the host's other atoms, these have drawn apart: In–P from 2.56 to 3.79 Å.", "largest_force_eV_per_Å": 0.03, "triplet_above_the_closed_shell_at_this_structure_and_k_point_eV": 1.51, "nearest_and_most_shifted_atoms": {"columns": "atom, x, y and z (Å from the defect's middle), Bader charge (e), and initial-state shift (eV; Be 1s, In 3d, Mg 2p and P 2p) from its own site in the perfect crystal, or for one of the defect's own atoms from its reference. The initial-state shifts of In are rough here, with the d shell frozen, which has moved them by up to 0.6 eV, or more than their size", "rows": ["Mg1 1.513 -0.092 -1.516 +1.53 +0.96", "Be2 -1.513 0.092 1.516 +1.56 +0.07", "P3 -0.187 1.162 2.841 -1.09 -0.24", "P4 -2.840 1.156 0.187 -1.09 -0.24", "P5 -2.316 -1.803 2.312 -0.80 +0.39", "P6 -0.717 -1.805 0.712 -0.83 +0.36", "P7 2.859 1.208 0.071 -1.10 -0.46", "P8 -0.073 1.207 -2.864 -1.10 -0.47", "P9 2.839 -1.708 -2.844 -1.10 -0.38", "In10 -1.481 2.711 4.385 +0.82 -0.03", "In11 -4.385 2.708 1.476 +0.82 -0.03", "In12 1.393 2.690 1.531 +0.82 -0.18", "In13 -1.532 2.687 -1.395 +0.82 -0.18", "In14 4.348 2.676 -1.390 +0.82 -0.09", "In15 1.386 2.676 -4.353 +0.82 -0.09", "In16 4.344 -0.283 -4.348 +0.82 -0.05", "In17 -4.671 0.006 4.664 +0.78 +0.75"]}, "references": {"Be_In(-1)": "One Be lies on a 4-fold site of In, with 4 P at 2.24 Å.", "Mg_In(-1)": "One Mg lies on a 4-fold site of In, with 4 P at 2.51 Å."}, "primitive_cell_Å": ["2.9534 -2.9534 0.0000", "-2.9534 0.0000 -2.9533", "2.9534 2.9534 0.0000"], "supercell_matrix": [[-3, -6, -3], [-3, 0, 3], [-3, 0, -3]], "nearest_image_Å": 17.7}, "run_times": ["r²SCAN relaxation in VASP, with core levels and a triplet's single point, 3 runs (216 atoms): 1,420 to 2,644 s each on 16 vCPUs (AMD EPYC).", "r²SCAN relaxation of the perfect cell in VASP, with core levels (216 atoms): 286 s on 16 vCPUs (Intel Xeon).", "r²SCAN single point in VASP, and its Bader charges in critic2, 4 runs (216 atoms): 356 to 502 s each on 16 vCPUs (AMD EPYC, Intel Xeon).", "r²SCAN single points without a core hole and with each, in VASP, from a semilocal warm-up, 4 runs (216 atoms): 763 to 1,267 s each on 16 vCPUs (AMD EPYC, Intel Xeon).", "HSE06 single point without a core hole, in VASP, from a semilocal warm-up, 4 runs (216 atoms): 1,389 to 2,159 s each on 16 vCPUs (AMD EPYC, Intel Xeon).", "HSE06 single point with a core hole, in VASP, from a semilocal warm-up, 6 runs (216 atoms): 1,346 to 2,738 s each on 16 vCPUs (AMD EPYC).", "PBEsol single points without a core hole and with each, in VASP, from a semilocal warm-up, 4 runs (216 atoms): 291 to 1,119 s each on 16 vCPUs (AMD EPYC).", "PBEsol single point without a core hole, in VASP, from a semilocal warm-up (216 atoms): 126 s on 16 vCPUs (Intel Xeon)."]}